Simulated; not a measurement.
{"formula": "CuAs2O4", "space_group": "P4_2/mbc", "property": "band gap", "method": {"name": "HSE06, without phonons or spin–orbit coupling", "program": "dft", "known_error": "In our tests on nine magnetic oxides of copper, HSE06's gap was always wider than the measured one, by 1.4 eV on average."}, "notes": ["The least direct gap is taken within one spin.", "Excitations within a partly filled d shell can absorb light far below this gap.", "The remaining notes are on the crystal's structure and ground state.", "r²SCAN can choose the wrong magnetic order, or give one to a crystal that really has none."], "values": {"band_gap_eV": 3.55, "gap_type": "indirect", "valence_top_at": "M", "conduction_bottom_at": "A", "least_direct_gap_eV": 3.84, "least_direct_gap_at": "M", "sizes_of_the_largest_moments_within_atomic_spheres_μB": {"Cu": 0.76, "O": 0.11}}, "structure": {"cell": {"a": 8.683, "c": 5.543}, "sites": [["Cu", "4d", 0, 0.5, 0.25], ["As", "8h", 0.1587, 0.2035, 0], ["O", "8g", 0.2047, 0.7047, 0.25], ["O", "8h", 0.1222, 0.4039, 0]], "relaxed_in": "r²SCAN", "starting_structure": "a measured one from the Crystallography Open Database"}, "ground_state": {"method": "r²SCAN", "program": "dft", "energy_above_hull_meV_per_atom": 0, "band_gap_eV": 1.63, "magnetic_order": "ferromagnetic"}, "notes_on_the_results": {"notes": ["Both edges belong to the minority spin."]}, "run_times": {"this_property": ["HSE06 single point with band energies (28 atoms, 16 k-points, bands at 1 k-point, spin-polarised): 62 s on 16 vCPUs (AMD EPYC)."]}}